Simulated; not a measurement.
{"title": "H(g) + H* → H₂(g), at a surface Si atom on H-covered Si(001)-2×1, strained by −3.0% in its plane", "sort": "abstraction by a radical", "process": "epitaxy on Si from the vapour, or its doping, pretreatment or contamination", "equation": "H(g) + H* → H₂(g)", "surface": "H-covered Si(001)-2×1, strained by −3.0% in its plane: rows of dimers, eight to a cell. Each dangling bond bears H. The site is a surface Si atom. In the equation, * marks a group on the surface.", "molecules": ["atomic hydrogen"], "series": [{"series": "abstraction by a radical, as the strain changes (reaction: H(g) + H* → H₂(g); crystal: Si; face: (001)-2×1; cover of the other sites: H; at a surface Si atom)", "what_changes": "the strain", "here": "strained by −3.0% in its plane"}], "method": {"slab": "The slab has 7 atomic layers, and was built, before its strain, at the bulk's r²SCAN+rVV10 lattice constants. Its lowest two layers are held, as is the underside's ending of H. The top's reconstruction and cover were chosen, and weren't tested against others. For this record DFT relaxed all but the 64 held atoms of the slab's 160 (Si₁₁₂H₄₈), in a periodic cell of 14.91 by 14.91 Å at 90° (2.22 nm²) that is 25 Å high.", "dft": "Plane-wave PAW DFT in our DFT code, with a cutoff of 510 eV (around which the plane waves fade out), the single k-point (0.25, 0.25), Gaussian smearing of 0.02 eV and a dipole correction. Each gas is one molecule in a box, at the same cutoff. Structures were converged on r²SCAN+rVV10's own forces, to 0.03 eV/Å unless a doubt says otherwise, by our optimiser, in which a learned potential only chooses the next point. Each energy is then a single point with a search for lower electronic states, magnetic ones included. The values in HSE06-D3(BJ), rev-vdW-DF2 and RPBE are such single points on r²SCAN+rVV10's structures, and not those methods' own minima or saddles. RPBE has no dispersion term, so can put a state that dispersion binds, as it does a large adsorbed molecule, far too high.", "search": "Paths were searched with the potential PET-MAD (PET-MAD-S 1.6, learned from r²SCAN without spin), with D3(BJ) added. From 1 choice of reacting atoms it relaxed 80 poses with the bonds half made, tried to climb from 7 of them to saddles, and drove the bonds from 10 other starts, and found 10 paths, repeats included. One of the lowest paths was then tried in DFT. A lower path, or another reaction altogether, may exist. Any barrier between the gas and the path's start wasn't searched for in DFT.", "clusters": "A value “on a cluster” is the slab's in HSE06-D3(BJ), plus the named method's less HSE06-D3(BJ)'s on H11Si4, which is cut from each structure around the reacting atoms, with H on its 8 cut bonds. A gas is its own cluster. Those runs are our DFT code's, all-electron and scalar-relativistic, with the functionals in x2c-TZVPPall with added diffuse functions, and with no counterpoise correction. CCSD(T) is on restricted Hartree–Fock orbitals, with a frozen core and frozen natural orbitals, in x2c-TZVPPall, and MP2 adds the step to x2c-QZVPPall with diffuse functions, without extrapolating. Whatever the cluster leaves out, such as most of a molecule's binding by dispersion, stays the hybrid's. As a test of the cut, the change from r²SCAN+rVV10 to HSE06-D3(BJ) in the reaction energy differs by 0.05 eV between cluster and slab, or 4% of that value.", "zero_point_terms": "They are harmonic, from the vibrations of 7 atoms at and around the reacting bonds, with all the others held. Each is for r²SCAN+rVV10's own states, and needn't suit a method whose value is between others."}, "known_errors": ["This sort of step missed our check against measurements. Against 3 measured activation energies for an H atom to take hydrogen from silicon or diamond, with zero-point terms added and the lowest of our mechanisms for each, r²SCAN+rVV10 was off by 0.15 eV on average (131% of their mean size), and too low in each. Most of that error is diamond's, as silicon has almost no barrier.", "In 94 random steps of this kind, a second search with two to four times the tries found a path more than 0.1 eV lower, or one with no barrier, in 6, where barriers averaged 1.0 eV. Six slower ones hadn't ended, and neither search can find a mechanism that wasn't among its routes.", "On our structures, mostly of non-metals, VASP's single points repeated 133 of r²SCAN+rVV10's barriers to 0.008 eV on average (1% of their mean size), and 159 reaction energies to 0.012 eV (1%). A finer k-mesh moved such values by under 0.01 eV on average (under 1%), and by 0.17 eV at most.", "Energies are electronic ones, extrapolated to no smearing, with no zero-point, thermal or entropy terms and no spin–orbit coupling. They hold for this slab and coverage, and the slab's size wasn't varied for this case."], "reacting_bonds": {"site_and_mechanism": "the radical bonds to the H atom", "bonds_to_form": ["H161–H159"], "bonds_to_break": ["Si11–H159"]}, "outcome": "No barrier was found along this path. DFT followed it downhill to the reacted state. It starts 0.03 eV below the reactants apart, with the gas's nearest atom 2.5 Å from one of the surface's. The path's largest rise is from the path's end to the products apart.", "values": [{"quantity": "barrier from the path's start to its end", "definition": "No saddle was found, in r²SCAN+rVV10. The other methods didn't test that.", "eV": {"r²SCAN+rVV10": 0.0}}, {"quantity": "largest rise", "definition": "Each method's own largest rise from one state to a later one, between the reactants and the products, among the states that it calculated. In r²SCAN+rVV10 it's from the path's end to the products apart.", "eV": {"r²SCAN+rVV10": 0.03, "CCSD(T) on a cluster": 0.05, "HSE06-D3(BJ)": 0.07, "rev-vdW-DF2": 0.05, "RPBE": 0.0, "ωB97M-V on a cluster": 0.06}, "agreement": "The slab's 3 methods with dispersion span 0.04 eV.", "zero_point_term_to_add_eV": {"r²SCAN+rVV10": -0.05}}, {"quantity": "reaction energy", "definition": "The energy of the products apart less that of the reactants apart. It's negative where the step releases energy. The surface after was relaxed from this path's end, and may not be in its lowest form.", "eV": {"r²SCAN+rVV10": -1.14, "CCSD(T) on a cluster": -1.09, "HSE06-D3(BJ)": -1.06, "rev-vdW-DF2": -1.26, "RPBE": -1.2, "ωB97M-V on a cluster": -1.03}, "agreement": "The slab's 3 methods with dispersion agree on the sign, and span 0.20 eV, or 18% of r²SCAN+rVV10's value. RPBE, without dispersion, has the same sign as r²SCAN+rVV10.", "zero_point_term_to_add_eV": {"r²SCAN+rVV10": 0.06}}, {"quantity": "reaction energy before anything leaves", "definition": "The energy of the path's end less that of the reactants apart.", "eV": {"r²SCAN+rVV10": -1.18, "CCSD(T) on a cluster": -1.14, "HSE06-D3(BJ)": -1.14, "rev-vdW-DF2": -1.31, "RPBE": -1.16, "ωB97M-V on a cluster": -1.09}, "agreement": "The slab's 3 methods with dispersion agree on the sign, and span 0.17 eV, or 14% of r²SCAN+rVV10's value. RPBE, without dispersion, has the same sign as r²SCAN+rVV10.", "zero_point_term_to_add_eV": {"r²SCAN+rVV10": 0.11}}, {"quantity": "desorption energy of what leaves", "definition": "The energy of the products apart less that of the path's end. It includes the surface's relaxation afterwards, and no barrier to it was searched for.", "eV": {"r²SCAN+rVV10": 0.03, "CCSD(T) on a cluster": 0.05, "HSE06-D3(BJ)": 0.07, "rev-vdW-DF2": 0.05, "RPBE": -0.04, "ωB97M-V on a cluster": 0.06}, "agreement": "The slab's 3 methods with dispersion agree on the sign, and span 0.04 eV.", "zero_point_term_to_add_eV": {"r²SCAN+rVV10": -0.05}}], "states": {"about": "All of these are r²SCAN+rVV10's, unless a key names another method. An atom's number is its place in the cell, and a bonded neighbour is any atom within about 1.3 times the sum of the covalent radii, which at a saddle can be a mere contact. Energies count from the surface before the step, with any arriving gas far away. Stiff vibrations are the harmonic ones above 1300 cm⁻¹, of the atoms around the reacting bonds alone. Bader's charges are left out where their basins were doubtful, and on a slab with covalent bonds between like atoms, where their signs can mislead. Löwdin's are on another scale, and are too positive by the electrons that their orbitals miss, as their mean shows. Atoms' moments are Hirshfeld's. A slab's gap and edges are those of the whole thin slab at its k-points, surface states and underside included, so they aren't the material's own. Those points omit Γ, so they can overstate even the slab's gap, and serve only to compare states. Where a molecule has no bound empty level, its LUMO is a state of its box. The dipole is the whole cell's, and is positive where its positive end is on top.", "in_order": [{"state": "the surface before the step", "is": "a minimum", "lengths_Å": {"Si11–H159": 1.49}, "stiff_vibrations_per_cm": [2159, 2165], "bonded_neighbours_Å": {"Si11": "H159 1.49, Si23 2.33, Si27 2.33, Si12 2.40", "H159": "Si11 1.49"}, "loewdin_charges_e": {"Si11": 0.15, "H159": -0.04, "mean of all atoms": 0.04}, "gap_eV": {"r²SCAN+rVV10": 1.74, "HSE06-D3(BJ)": 2.22}, "band_edges_from_the_vacuum_eV": {"r²SCAN+rVV10": {"highest_filled": -5.13, "lowest_empty": -3.39}, "HSE06-D3(BJ)": {"highest_filled": -5.39, "lowest_empty": -3.17}}, "dipole_e_Å": 0.26}, {"state": "the arriving gas", "is": "an atom of H", "bonded_neighbours_Å": {"H161": "none"}, "loewdin_charges_e": {"H161": 0.0, "mean of all atoms": 0.0}, "moments_muB": {"molecule": 1.0, "H161": 1.0}}, {"state": "the path's start", "is": "no minimum, but the point from which DFT's free relaxation began, as the potential's search placed it", "energy_eV": -0.03, "lengths_Å": {"H161–H159": 2.5, "Si11–H159": 1.49}}, {"state": "the path's end", "is": "a minimum", "energy_eV": -1.18, "lengths_Å": {"H161–H159": 0.74, "Si11–H159": 3.28}, "stiff_vibrations_per_cm": [2166, 4380], "bonded_neighbours_Å": {"Si11": "Si23 2.31, Si27 2.31, Si12 2.39", "H159": "H161 0.74", "H161": "H159 0.74"}, "loewdin_charges_e": {"Si11": 0.03, "H159": 0.02, "H161": 0.04, "mean of all atoms": 0.04}, "moments_muB": {"cell": 1.0, "Si11": 0.58}, "gap_eV": {"r²SCAN+rVV10": 1.19, "HSE06-D3(BJ)": 1.53}, "dipole_e_Å": 0.25}, {"state": "the surface after the step", "is": "a minimum", "stiff_vibrations_per_cm": [2164], "bonded_neighbours_Å": {"Si11": "Si27 2.31, Si23 2.31, Si12 2.39"}, "loewdin_charges_e": {"Si11": 0.03, "mean of all atoms": 0.04}, "moments_muB": {"cell": 1.0, "Si11": 0.6}, "gap_eV": {"r²SCAN+rVV10": 1.19, "HSE06-D3(BJ)": 1.54}, "band_edges_from_the_vacuum_eV": {"r²SCAN+rVV10": {"highest_filled": -5.12, "lowest_empty": -3.92}, "HSE06-D3(BJ)": {"highest_filled": -5.32, "lowest_empty": -3.78}}, "dipole_e_Å": 0.25}, {"state": "the leaving gas", "is": "a molecule of H₂", "lengths_Å": {"H161–H159": 0.74}, "stiff_vibrations_per_cm": [4427], "bonded_neighbours_Å": {"H159": "H161 0.74", "H161": "H159 0.74"}, "loewdin_charges_e": {"H159": 0.04, "H161": 0.04, "mean of all atoms": 0.04}, "homo_lumo_gap_eV": {"r²SCAN+rVV10": 10.91, "HSE06-D3(BJ)": 11.49}}]}, "structures": {"about": "Positions in Å of the reacting groups and the atoms that hold them, with the vacuum along +z. The slab is periodic in its plane, so two bonded atoms may be printed a cell apart. The minima and saddles are r²SCAN+rVV10's.", "the path's start": "Si11 8.12 7.46 15.21; Si12 10.52 7.46 15.21; Si23 7.55 5.59 13.94; Si27 7.55 9.32 13.94; H159 7.55 7.45 16.59; H161 7.63 7.23 19.08", "the path's end": "Si11 8.15 7.46 15.16; Si12 10.53 7.46 15.20; Si23 7.54 5.59 13.94; Si27 7.54 9.33 13.95; H159 6.09 8.91 17.26; H161 5.51 9.25 17.58"}, "run_times": ["relaxations with the learned potential PET-MAD and D3(BJ) (160 atoms): 23 s on 8 vCPUs (AMD EPYC).", "search for the step's paths with the learned potential PET-MAD and D3(BJ) (161 atoms): 1,584 s on 16 vCPUs (AMD EPYC).", "r²SCAN+rVV10 relaxation in our DFT code, with the learned potential PET-MAD choosing the steps, 2 runs (159 to 160 atoms): 72 to 221 s each on 16 vCPUs (AMD EPYC).", "r²SCAN+rVV10 single point in our DFT code, with a search for lower electronic states, 4 runs (159 to 161 atoms): 149 to 305 s each on 16 vCPUs (AMD EPYC).", "r²SCAN+rVV10 relaxation of a molecule in our DFT code, with the learned potential PET-MAD choosing the steps, 2 runs (1 to 2 atoms): 29 to 35 s each on 8 vCPUs (AMD EPYC).", "r²SCAN+rVV10 single point of a molecule in our DFT code, with a search for lower electronic states, 2 runs (1 to 2 atoms): 30 to 34 s each on 8 vCPUs (AMD EPYC).", "r²SCAN+rVV10 search for saddles and their ends in our DFT code, with the learned potential PET-MAD choosing the steps (161 atoms): 1,267 s on 16 vCPUs (AMD EPYC).", "rev-vdW-DF2 single point of a molecule in our DFT code, with a search for lower electronic states, 2 runs (1 to 2 atoms): 10 to 17 s each on 8 vCPUs (AMD EPYC, Intel Xeon).", "RPBE single point of a molecule in our DFT code, with a search for lower electronic states, 2 runs (1 to 2 atoms): 7 to 8 s each on 8 vCPUs (AMD EPYC, Intel Xeon).", "HSE06-D3(BJ) single point of a molecule in our DFT code, with a search for lower electronic states, 2 runs (1 to 2 atoms): 8 to 15 s each on 8 vCPUs (AMD EPYC, Intel Xeon).", "rev-vdW-DF2 single point in our DFT code, with a search for lower electronic states (160 atoms): 92 s on 16 vCPUs (AMD EPYC).", "RPBE single point in our DFT code, with a search for lower electronic states (160 atoms): 77 s on 16 vCPUs (Intel Xeon).", "HSE06-D3(BJ) single point in our DFT code, with a search for lower electronic states (160 atoms): 27 s on one H200.", "rev-vdW-DF2 single points on 2 structures in our DFT code, with a search for lower electronic states (161 atoms): 206 s on 16 vCPUs (AMD EPYC).", "RPBE single points on 2 structures in our DFT code, with a search for lower electronic states (161 atoms): 208 s on 16 vCPUs (AMD EPYC).", "HSE06-D3(BJ) single points on 2 structures in our DFT code, with a search for lower electronic states (161 atoms): 34 s on one H200.", "r²SCAN+rVV10 force constants by finite differences in our DFT code, 3 runs (159 to 161 atoms): 482 to 1,527 s each on 16 vCPUs (AMD EPYC, Intel Xeon).", "r²SCAN+rVV10 force constants by finite differences in our DFT code, 2 runs (1 to 2 atoms): 24 to 39 s each on 8 vCPUs (AMD EPYC, Intel Xeon).", "single points of a molecule or a capped cluster in HSE06-D3(BJ), ωB97M-V, r²SCAN+rVV10, in a triple-zeta basis, in our DFT code, 5 runs (1 to 15 atoms): 3 to 20 s each on 8 vCPUs (AMD EPYC, Intel Xeon).", "CCSD(T) of a molecule or a capped cluster in a triple-zeta basis, with MP2 in a quadruple-zeta one, in our DFT code, 5 runs (1 to 15 atoms): 2 to 259 s each on 8 vCPUs (AMD EPYC)."]}